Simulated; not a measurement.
{"material": "amorphous HfO₂", "defect": "Ti in place of Hf", "method": "These results are calculated by density functional theory, in the hybrid HSE06 unless a key names another functional. The film is modelled by 6 periodic cells, with no surface, which were chosen from 12 for a low energy and a wide gap. First the learned potential PET-MAD-S 1.6 quenched them from the melt at about 70 K/ps, with springs to keep hot anions from pairing. r²SCAN then aged each by keeping whichever of over 100 local disturbances lowered it, and r²SCAN+rVV10 relaxed it to zero stress. Plain r²SCAN then relaxed its atoms once more. Each site is a random Hf atom of a cell. The film only relaxes about the defect, and isn't melted or annealed with it, so an impurity that was there during growth may be bonded otherwise. Our plane-wave PAW DFT code relaxed each charge at fixed volume and spin, first in r²SCAN (500 eV) from distorted starts and from the neighbouring charges' structures, and then in HSE06 (450 eV) from the best of those, at Γ. Spin–orbit coupling and zero-point motion are left out. Charged cells have Kumagai and Oba's correction, and vertical levels that of Gake et al., both in our own code, with the film's dielectric constants from perturbation theory in r²SCAN, at Γ in one to three of its cells.", "known_error": "In our tests, mostly on vacancies, H and main-group guests in oxides and nitrides, a site's thermodynamic level in HSE06 moved by 0.05 eV in VASP at the same structures (root mean square), by 0.2 in a cell four times as large, and by 0.2 with 60% more starts, which moved a mean of six sites by 0.1. Most hardly moved, and a few by 1 eV or more. Those starts moved HSE06's vertical levels by 0.4 eV, and formation energies in both HSE06 and r²SCAN by 0.2, apart from two sites in Si₃N₄. Where we compared them, HSE06's gaps of such cells lay from about 1.5 eV under measured ones (SiO₂ and AlN) to about 1 over (Nb₂O₅), so whether a level near an edge is in a real film's gap isn't settled.", "check_against_measurements": "In HSE06, eleven vertical levels in amorphous oxides were 0.9 eV from measured absorption, photoemission and detrapping energies (root mean square), which misses our bar of 0.6, though an absorption also has the attraction that these leave out. The error in a change was 1.2 eV, against 2.1 for predicting none. HSE06's thermodynamic levels in two silicate glasses failed against redox potentials in melts: under 80% of pairs were in order, and changes were worse than predicting none. A melt compensates each charge and these cells don't, and the errors follow the defect's charge, by about 1 eV for each unit.", "definitions": "A level is the Fermi level at which two relaxed charges are equal in energy, whatever barrier lies between them. A vertical level keeps the atoms of its first charge, and has no attraction between electron and hole. Each method's edges are its own highest filled and lowest empty levels of the same cell with nothing added. They can be tail states, and they and the film's own traps can lie on the miscoordinated atoms that a fast quench leaves. U is the level at which a charge gains an electron less that at which it loses one. It is given only at sites where every carrier is on or beside the defect, and the spin on the Ti changes in both steps with no bond between anions made or broken, so its mean needn't be the difference of the mean levels. A carrier counts as spread if under about half of it lies in a sphere of 15 atoms' volume. So small a cell can't hold a shallow, hydrogen-like state. A state with no unpaired electron is spin-restricted. Each method has its own state of each charge, which is the lowest that it found, except that one with a spread carrier has to be 0.7 eV lower to count, and one with a carrier trapped elsewhere 0.5 eV. Charges that weren't tried can be lower, as the film itself can trap further carriers. A bond is any contact within 0.45 Å of the covalent radii's sum that no third atom bridges at over 80°. Formation energies have the Fermi level at the method's own valence edge, and exchange atoms with ω-Ti and hcp Hf. They leave out what the glass itself gained, where undoing the defect shows a gain. If the Ti held all the change, its formal valence would be the charge plus 4. An atom's spin or share is that in its Voronoi cell.", "charges_tried": ["+1", "0", "−1", "−2"], "site": "4 of 6", "place_angstrom": [3.48, 6.77, 10.52], "bonds_of_the_Hf_that_was_there_in_r2scan": "O at 1.96, O at 2.04, O at 2.09, O at 2.15, O at 2.17, O at 2.22, O at 2.73 Å", "the_host_cells_atoms_by_number_of_bonds_in_r2scan": {"Hf": {"5": 1, "6": 12, "7": 23}, "O": {"2": 1, "3": 48, "4": 23}}, "structure_before_relaxing_made_from_the_r2scan_host": {"lattice_angstrom": [[10.731, 0.354, -0.204], [0.352, 11.184, -0.263], [-0.196, -0.263, 11.079]], "positions_angstrom": {"Hf1": [8.15, 4.39, 10.36], "Hf2": [6.52, 8.17, 0.96], "Hf3": [5.05, 9.75, 4.28], "Hf4": [5.68, 4.62, 1.51], "Hf5": [9.13, 2.59, 6.93], "Hf6": [9.93, 0.0, 9.22], "Hf7": [9.82, 0.9, 3.98], "Hf8": [9.76, 9.43, 1.29], "Hf9": [4.0, 7.22, 2.78], "Hf10": [4.37, 0.43, 7.4], "Hf11": [1.1, 4.89, 3.71], "Hf12": [6.21, 9.71, 9.57], "Hf13": [2.88, 9.16, 7.96], "Hf14": [6.88, 1.65, 9.15], "Hf15": [8.8, 4.62, 2.67], "Hf16": [0.75, 5.02, 8.54], "Hf17": [2.84, 2.95, 1.49], "Hf18": [4.22, 3.53, 9.6], "Hf19": [8.93, 1.56, 1.19], "Hf20": [5.09, 0.73, 1.25], "Hf21": [7.72, 10.66, 6.11], "Hf22": [0.79, 6.07, 0.69], "Hf23": [3.02, 6.62, 5.92], "Hf24": [1.5, 8.84, 3.81], "Hf25": [1.32, 0.41, 6.57], "Hf26": [8.81, 7.66, 9.38], "Hf27": [3.44, 3.35, 5.3], "Hf28": [8.58, 8.11, 4.08], "Hf29": [6.67, 1.88, 3.67], "Hf30": [6.2, 4.93, 4.94], "Hf31": [9.03, 5.56, 6.01], "Hf32": [1.25, 0.03, 1.23], "Hf33": [10.7, 8.42, 6.75], "Hf34": [1.67, 1.64, 9.66], "Hf35": [5.88, 6.75, 8.15], "O36": [5.63, 9.95, 0.49], "O37": [5.1, 6.67, 1.01], "O38": [7.47, 6.11, 9.5], "O39": [10.81, 1.42, 2.28], "O40": [2.19, 3.48, 8.79], "O41": [7.95, 0.95, 5.09], "O42": [9.07, 11.05, 2.36], "O43": [10.54, 1.93, 5.62], "O44": [8.76, 2.49, 3.21], "O45": [7.03, 6.04, 6.59], "O46": [2.13, 6.72, 3.82], "O47": [0.91, 9.97, 7.49], "O48": [4.83, 2.74, 2.04], "O49": [7.5, 5.55, 1.09], "O50": [7.88, 6.13, 4.14], "O51": [3.53, 10.28, 5.97], "O52": [2.49, 0.38, 8.3], "O53": [5.38, 7.78, 9.98], "O54": [5.5, 0.1, 5.78], "O55": [1.67, 4.58, 1.75], "O56": [1.22, 2.21, 0.44], "O57": [6.34, -0.13, 8.14], "O58": [2.55, 7.16, 1.2], "O59": [5.06, 2.26, 8.2], "O60": [8.18, 8.28, 2.1], "O61": [4.12, 7.58, 7.42], "O62": [6.98, 1.55, 1.65], "O63": [10.22, 4.3, 7.11], "O64": [2.44, 3.2, 3.6], "O65": [2.91, 1.73, 6.24], "O66": [9.73, 9.28, 8.5], "O67": [1.78, 5.71, 10.11], "O68": [10.23, 11.03, 0.0], "O69": [3.05, 0.75, 1.72], "O70": [9.72, 6.76, 7.74], "O71": [7.91, 3.78, 5.74], "O72": [10.1, 5.19, 10.02], "O73": [3.5, 1.85, 10.62], "O74": [8.49, 0.78, 7.7], "O75": [9.36, 9.54, 5.64], "O76": [4.84, 5.41, 3.28], "O77": [4.58, 10.01, 8.48], "O78": [1.73, 8.3, 5.84], "O79": [1.09, 10.66, 4.57], "O80": [3.34, 9.27, 3.18], "O81": [6.86, 3.97, 3.11], "O82": [3.91, 4.5, 0.41], "O83": [5.89, 0.49, 10.49], "O84": [5.64, 8.46, 2.71], "O85": [1.08, 9.51, 1.84], "O86": [5.39, 2.95, 4.89], "O87": [10.1, 4.61, 4.29], "O88": [6.19, 3.38, 10.49], "O89": [7.15, 8.39, 8.21], "O90": [10.33, 7.99, -0.09], "O91": [2.65, 8.36, 9.71], "O92": [4.42, 7.64, 4.81], "O93": [6.98, 9.12, 4.89], "O94": [10.78, 1.75, 8.21], "O95": [1.06, -0.29, 10.27], "O96": [4.49, 5.06, 6.08], "O97": [8.91, 12.51, 9.95], "O98": [8.02, 9.16, -0.31], "O99": [4.52, 5.47, 9.13], "O100": [-0.42, 8.39, 3.39], "O101": [1.52, 6.6, 7.56], "O102": [5.43, 0.21, 3.24], "O103": [2.0, 4.79, 5.6], "O104": [8.94, 3.34, 11.97], "O105": [10.29, 6.02, 2.15], "O106": [8.04, 3.32, 8.59], "O107": [10.03, 7.14, 5.25], "Ti108": [3.48, 6.77, 10.52]}}, "gap_in_hse06_ev": 5.55, "gap_in_r2scan_ev": 4.42, "levels": [{"charges": "+1/0", "above_valence_edge_in_hse06_ev": 0.6, "below_conduction_edge_in_hse06_ev": 4.95, "above_valence_edge_in_r2scan_ev": -0.08, "notes_on_hse06": ["Here the spin changes on the atoms beside the Ti, and hardly on the Ti itself."]}, {"charges": "0/−1", "above_valence_edge_in_hse06_ev": 3.91, "below_conduction_edge_in_hse06_ev": 1.65, "above_valence_edge_in_r2scan_ev": 3.37}, {"charges": "−1/−2", "above_valence_edge_in_hse06_ev": 5.31, "below_conduction_edge_in_hse06_ev": 0.24, "above_valence_edge_in_r2scan_ev": 4.43}], "vertical_levels": [{"from_charge": "+1", "to_charge": "0", "above_valence_edge_in_hse06_ev": 2.26, "below_conduction_edge_in_hse06_ev": 3.29}, {"from_charge": "0", "to_charge": "−1", "above_valence_edge_in_hse06_ev": 5.03, "below_conduction_edge_in_hse06_ev": 0.52}, {"from_charge": "−1", "to_charge": "0", "above_valence_edge_in_hse06_ev": 2.78, "below_conduction_edge_in_hse06_ev": 2.77}, {"from_charge": "−2", "to_charge": "−1", "above_valence_edge_in_hse06_ev": 4.24, "below_conduction_edge_in_hse06_ev": 1.31}], "u_by_charge_in_hse06_ev": {"−1": 1.41}, "states_in_hse06": [{"charge": "+1", "unpaired_electrons": 1, "carriers": "on or beside the defect", "lowest_of_the_charges_tried_at_fermi_levels": "below 0.60 eV", "formation_energy_in_r2scan_ev": 1.59, "correction_included_in_hse06_ev": -0.08, "bonds_of_the_added_Ti": "O at 1.91, O at 1.91, O at 1.94, O at 2.00, O at 2.03, O at 2.17, O at 2.44 Å", "atoms_with_most_spin": [{"atom": "O91", "spin": 0.82, "from_the_added_atom_angstrom": 1.9, "bonds": "Ti at 1.91, Hf at 2.21 Å"}, {"atom": "O53", "spin": 0.15, "from_the_added_atom_angstrom": 2.2, "bonds": "Ti at 2.17, Hf at 2.17, Hf at 2.19, Hf at 2.29 Å"}], "other_minima": [{"uncorrected_energy_over_this_in_hse06_ev": -0.42, "unpaired_electrons": 1, "carriers": "some trapped elsewhere in the film"}], "unpaired_electrons_tried_in_either_method": [1], "starts": {"HSE06": 4, "r²SCAN": 9}, "largest_force_ev_per_angstrom": 0.034, "relaxed_positions_of_atoms_that_moved_over_0.15_angstrom": {"Hf13": [2.89, 9.04, 7.76], "O51": [3.44, 10.23, 6.13], "O52": [2.48, 0.64, 8.28], "O67": [1.86, 5.84, 10.09], "O77": [4.42, 10.03, 8.54], "O91": [2.93, 8.17, 9.79], "Ti108": [3.55, 6.57, 10.63]}}, {"charge": "0", "unpaired_electrons": 0, "lowest_of_the_charges_tried_at_fermi_levels": "above 0.60 eV and below 3.91 eV", "formation_energy_in_r2scan_ev": 1.5, "bonds_of_the_added_Ti": "O at 1.76, O at 1.92, O at 1.94, O at 2.11, O at 2.12, O at 2.26 Å", "unpaired_electrons_tried_in_either_method": [0], "starts": {"HSE06": 1, "r²SCAN": 8}, "largest_force_ev_per_angstrom": 0.023, "relaxed_positions_of_atoms_that_moved_over_0.15_angstrom": {"O91": [2.77, 8.23, 9.75]}}, {"charge": "−1", "unpaired_electrons": 1, "carriers": "on or beside the defect", "lowest_of_the_charges_tried_at_fermi_levels": "above 3.91 eV and below 5.31 eV", "formation_energy_in_r2scan_ev": 4.88, "correction_included_in_hse06_ev": 0.26, "bonds_of_the_added_Ti": "O at 1.86, O at 2.01, O at 2.08, O at 2.16, O at 2.24, O at 2.28 Å", "atoms_with_most_spin": [{"atom": "Ti108", "spin": 0.88}], "unpaired_electrons_tried_in_either_method": [1], "starts": {"HSE06": 1, "r²SCAN": 7}, "largest_force_ev_per_angstrom": 0.015}, {"charge": "−2", "unpaired_electrons": 2, "carriers": "on or beside the defect", "lowest_of_the_charges_tried_at_fermi_levels": "above 5.31 eV", "formation_energy_in_r2scan_ev": 9.31, "correction_included_in_hse06_ev": 0.66, "bonds_of_the_added_Ti": "O at 2.04, O at 2.07, O at 2.13, O at 2.27, O at 2.28, O at 2.33, O at 2.69 Å", "atoms_with_most_spin": [{"atom": "Ti108", "spin": 1.56}], "other_minima": [{"uncorrected_energy_over_this_in_hse06_ev": -0.35, "unpaired_electrons": 2, "carriers": "some trapped elsewhere in the film"}, {"uncorrected_energy_over_this_in_hse06_ev": 0.47, "unpaired_electrons": 0}], "unpaired_electrons_tried_in_either_method": [0, 2], "starts": {"HSE06": 3, "r²SCAN": 12}, "largest_force_ev_per_angstrom": 0.014, "relaxed_positions_of_atoms_that_moved_over_0.15_angstrom": {"Hf13": [2.8, 9.09, 8.29], "Hf24": [1.5, 8.72, 3.63], "Hf25": [1.47, 0.19, 6.39], "O43": [10.56, 1.74, 5.7], "O58": [2.43, 7.17, 1.43], "O78": [1.63, 8.28, 5.67], "O79": [1.09, 10.57, 4.39], "O91": [2.61, 8.43, 9.99], "O94": [10.62, 1.89, 8.45], "O99": [4.64, 5.4, 9.08], "O101": [1.54, 6.79, 7.63]}}]}